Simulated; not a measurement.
{"formula": "Rb4P2Se9", "space_group": "C2/c", "property": "spin–orbit splittings at the band edges", "method": {"name": "r²SCAN with spin–orbit coupling", "program": "dft", "known_error": "In our tests on 11 semiconductors with no atom heavier than tellurium, r²SCAN's split-off energies were typically 5% under the measured ones (in Carrier and Wei, arXiv:cond-mat/0403409), while its gaps are usually too narrow, and its spin splittings have had only one test against measurement (Sakano et al., arXiv:1205.3005)."}, "notes": ["The bands, and so the gap, were made self-consistent with spin–orbit coupling, with no atom moved.", "The crystal has an inversion, which with time reversal keeps every level twofold, so no band's spins are split.", "Coordinates of k are in the reciprocal axes of the conventional cell.", "The remaining notes are on the crystal's structure and ground state.", "The gap in r²SCAN+rVV10 is typically 20 to 30% too narrow, by our tests."], "structure": {"cell": {"a": 9.637, "b": 10.46, "c": 19.058, "beta": 93.27}, "sites": [["Rb", "8f", 0.0319, 0.2501, 0.4748], ["Rb", "8f", 0.1593, 0.0897, 0.8219], ["P", "8f", 0.2382, 0.0065, 0.617], ["Se", "4e", 0, 0.3992, 0.25], ["Se", "8f", 0.0237, 0.4796, 0.8535], ["Se", "8f", 0.1276, 0.1309, 0.1777], ["Se", "8f", 0.1806, 0.2009, 0.6423], ["Se", "8f", 0.2485, 0.4679, 0.9951]], "relaxed_in": "r²SCAN+rVV10", "starting_structure": "a calculated one from the Materials Project"}, "values": {"r²SCAN_gap_without_the_coupling_eV": 1.78, "r²SCAN_gap_with_the_coupling_eV": 1.77, "valence_top_at": "zone-boundary point k = (0.5, 0.5, −0.5)", "conduction_bottom_at": "zone-boundary point k = (0.5, 0.5, −0.5)", "valence_spin_splitting_meV": 0, "valence_spin_splitting_coefficient_α_eV_Å": 0, "conduction_spin_splitting_meV": 0, "conduction_spin_splitting_coefficient_α_eV_Å": 0}, "ground_state": {"method": "r²SCAN+rVV10", "program": "dft", "energy_above_hull_meV_per_atom": 0, "magnetic_order": "none"}, "notes_on_the_results": {"notes": ["Without the coupling, neither edge is a threefold level that lies clear of the other bands, so no split-off energy is given."]}, "run_times": {"this_property": ["r²SCAN single point (30 atoms, 16 k-points): 26 s on 4 vCPUs (Intel Xeon 6975P-C).", "r²SCAN single point (30 atoms, 48 k-points): 35 s on 16 vCPUs (Intel Xeon).", "r²SCAN single point with band energies (30 atoms, 16 k-points, bands at 40 k-points): 4 s on one H100 GPU.", "r²SCAN single point with band energies (30 atoms, 16 k-points, bands at 12 k-points): 1.8 min on 4 vCPUs (Intel Xeon).", "r²SCAN+SOC single point with band energies (30 atoms, 16 k-points, with a search for the band edges over many further k-points): 40 s on 16 vCPUs (AMD EPYC).", "Together these used 29 vCPU-minutes and 4 s of an H100."]}}